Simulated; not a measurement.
{"step": "TiBr2* → TiBr* + Br*", "face": "Al₃Ti(110)", "about": "Part of a network of reactions for the thermal atomic layer deposition of Al3Ti on itself. The slab was cut from the crystal at rev-vdW-DF2's lattice (a = 3.833, c = 8.610 Å), and is 8.1 Å thick, with its lowest 57% of atoms held and Al outermost. In rev-vdW-DF2 it had the lowest surface energy of 23 endings of 9 low-index faces that aren't polar, each in its smallest cell, at chemical potentials midway between those of the film's equilibria with its two neighbouring solids. In rev-vdW-DF2's tests of this slab with Cl, CO and an adatom, a finer k-mesh than the energies' moved an energy of adsorption by up to 0.03 eV (1.9%), a wider cell (where the site was the same) by 0.007 eV (0.5%), and more held layers by 0.07 eV (4.5%), where the percentages are of those energies' mean size.", "method": "Plane-wave PAW DFT in our DFT code. rev-vdW-DF2 made the structures and vibrations, from starts that learned potentials proposed, and r²SCAN+rVV10, optB88-vdW and RPBE are single points on those structures. optB88-vdW is close kin to rev-vdW-DF2, so their agreement shows little, and RPBE has no dispersion, so it binds large fragments too weakly. A star marks what is adsorbed. Each fragment is alone in its cell on a clean face, where a film that grows is crowded and rough. Energies are electronic, with no zero-point energy unless they say so. The slab is Al66Ti18, with its lowest 48 atoms held, in a cell of 1.40 nm² by 25 Å, with a dipole correction. Its k-mesh is 2×2 shifted for structures and 3×3 shifted for energies, which are extrapolated from a Gaussian smearing of 0.2 eV. Each energy had a search for lower electronic states. rev-vdW-DF2's also tested for a magnet, and the other methods have spin only where it found one. Wavenumbers are with the slab held still, so by the reduced mass the stretch of a bond to one of its atoms is too low, by up to about half where that atom is much the lighter. Reactants and products are each at their lowest found, and apart, from runs that aren't among those timed here. Atoms count as bonded within 1.22 times the sum of their covalent radii plus 0.1 Å, and hollows of different stacking aren't told apart.", "search": "The learned potential PET-MAD began 18 scans and 40 guesses with the bonds half made, and refined the lowest, which it also tried at 24 other places. Another learned potential climbed from 32 copies of the lowest tops. DFT tried 2 of the lowest paths, and a lower one may exist. Moves between sites and conformers are taken to be faster than the step. One calculator jumped between all these structures, which is the likely cause of any warning on its trajectory's energy.", "known_errors": ["Against 15 barriers of small molecules on Ru, Rh, Ir and NiAl, derived from measurements (three are those of functionals that match molecular beams, one of them RPBE), the mean absolute error was 0.41 eV (46% of the mean size) in rev-vdW-DF2, 0.50 (55%) in r²SCAN+rVV10, 0.35 (39%) in optB88-vdW and 0.16 (18%) in RPBE. On average rev-vdW-DF2 put the 7 from the gas 0.56 eV (77%) too low, the 5 splittings on the surface 0.29 eV (31%) too low and the 3 recombinations 0.28 eV (22%) too high. In rev-vdW-DF2, 29 differences between them of over 0.2 eV (0.87 on average) were 58% off, and 86% had the right sign. So rev-vdW-DF2 missed our pass mark (0.2 eV and 25%, with differences under 50% off and 85% right in sign). RPBE met it. Trends between faces are barely tested. No measured case had a halogen, a precursor or a large ligand, or was on Mo or a silicide.", "In all 26 whole reactions that were checked against tabulated enthalpies (of metal halides, carbonyls and RuO₄), all four methods put the way from the gaseous precursor to the film too far uphill, by a mean 1.6 to 1.9 eV a molecule (47% to 57% of the mean size). Their spread doesn't show this error, and how it's shared among the steps is unknown.", "A random 162 steps were searched again on PET-MAD alone, about three times as hard and from another seed. In rev-vdW-DF2 its top was over 0.1 eV lower (about 14% of a typical barrier) in 24, and that much higher in 11. Only 10 of the lower ones were converged saddles that lead to the products, and those were at most 0.5 eV lower.", "As a test of the program alone, VASP made r²SCAN+rVV10 single points on the same structures for 1099 steps of smaller fragments without spin. Its barriers differed from our DFT code's by a mean 0.004 eV (0.6% of their mean size), and by at most 0.03."], "outcome": "The top is a saddle that was converged on DFT's forces, with a negative curvature along its mode. DFT relaxations from its two sides gave the structures before and after it. Those could stop at 0.05 eV/Å, so either may be a shelf and no true minimum.", "top_above_the_reactants_eV": {"rev-vdW-DF2": 0.73, "r²SCAN+rVV10": 0.68, "optB88-vdW": 0.72, "RPBE": 0.55, "range": "0.18 eV, 27% of their mean size (0.05 eV without RPBE)"}, "reaction_energy_eV": {"rev-vdW-DF2": 0.6, "r²SCAN+rVV10": 0.54, "optB88-vdW": 0.59, "RPBE": 0.37, "range": "0.23 eV, 44% of their mean size (0.06 eV without RPBE)", "signs": "agree"}, "rates": {"about": "By transition-state theory, at kT/h over the highest in free energy of the top and the two sides, with no tunnelling, diffusion or count of equivalent paths. Where two fragments meet, a constant is per site, and is to be multiplied by both coverages. The adsorbate's atoms vibrate harmonically on a rigid slab, with imaginary modes and those under 50 cm⁻¹ raised to that, which understates the entropy of what is loosely bound.", "°C": [200, 300, 400], "forward": {"rev-vdW-DF2_zero_point_change_to_the_top_eV": -0.01, "rev-vdW-DF2_prefactor_over_the_top_at_300_°C_per_s": "2.6e+12", "log10_rate_constant_per_s": {"rev-vdW-DF2": [4.7, 6.1, 7.0], "r²SCAN+rVV10": [5.3, 6.5, 7.4], "optB88-vdW": [4.8, 6.1, 7.1], "RPBE": [6.6, 7.6, 8.3], "range": [1.9, 1.5, 1.3], "range_without_RPBE": [0.6, 0.4, 0.4]}}, "backward": {"rev-vdW-DF2_zero_point_change_to_the_top_eV": -0.01, "rev-vdW-DF2_prefactor_over_the_top_at_300_°C_per_s": "2.3e+12", "log10_rate_constant_per_s": {"rev-vdW-DF2": [11.1, 11.3, 11.5], "r²SCAN+rVV10": [11.0, 11.2, 11.4], "optB88-vdW": [11.1, 11.3, 11.5], "RPBE": [10.5, 10.8, 11.1], "range": [0.6, 0.5, 0.4], "range_without_RPBE": [0.1, 0.1, 0.1]}}}, "in_rev-vdW-DF2": {"apart": {"TiBr2*": "Ti to 4 Al and 1 Ti; Br to 1 Al (×2)", "TiBr*": "Ti to 5 Al", "Br*": "Br to 2 Al"}, "along_the_path": {"before": {"eV_against_the_top_on_the_structures_mesh": -0.5, "parting_Ti1–Br3_Å": 2.45, "bonded": "Ti to 5 Al; Br to 1 Al (×2)"}, "top": {"eV_against_the_top_on_the_structures_mesh": 0.0, "parting_Ti1–Br3_Å": 3.49, "bonded": "Ti to 5 Al; Br to 2 Al"}, "after": {"eV_against_the_top_on_the_structures_mesh": -0.02, "parting_Ti1–Br3_Å": 3.96, "bonded": "Ti to 5 Al; Br to 2 Al"}}, "at_the_top": {"bonds_to_the_slab_Å": {"Ti1–Al(s)": [2.63, 2.8, 2.8, 2.8, 2.83], "Br3–Al(s)": [2.58, 2.63]}, "own_bonds_Å": {"Ti1–Br2": 2.37}, "bader_charge_e": -0.33, "bader_charges_e": {"Ti1": 1.02, "Br2": -0.58, "Br3": -0.78}, "work_function_eV": {"clean": 4.3, "with_it": 4.82}, "moment_of_the_cell_μB": 0.71, "largest_move_of_a_slab_atom_Å": 0.26, "wavenumbers_cm-1": "22i 19 27 48 85 119 137 181 347", "structure_Å": "Ti1 0.00 0.00 1.28; Br2 0.70 0.08 3.54; Br3 -2.71 -1.98 2.23; Al(s) -0.01 0.02 -1.36; Al(s) 1.34 -2.13 0.07; Al(s) -1.34 2.13 0.06; Al(s) -1.29 -2.18 0.02; Al(s) 1.32 2.14 0.05; Al(s) -4.10 -2.17 0.06"}}, "doubts": ["Some of these results are doubtful; see the notes after them."], "notes_on_the_results": {"doubts": ["TiBr* had the program's warning on its electronic state: unconfirmed state.", "The top had the program's warning on its electronic state: unconfirmed state."]}, "run_times": ["a search for a fragment's poses with the learned potential PET-MAD (87 atoms): 311 s on 16 vCPUs (AMD EPYC).", "a search for a step's saddles with the learned potential PET-MAD (87 atoms): 670 s on 16 vCPUs (Intel Xeon).", "rev-vdW-DF2 search for a saddle and its ends in our DFT code, with the learned potential PET-MAD choosing the steps (87 atoms): 634 s on 16 vCPUs (AMD EPYC).", "rev-vdW-DF2 relaxation of a slab in our DFT code (84 atoms): 22 s on 16 vCPUs (AMD EPYC).", "rev-vdW-DF2 single point on a slab in our DFT code, with a search for lower electronic states, 3 runs (84 to 87 atoms): 16 to 364 s each on 16 vCPUs (AMD EPYC, Intel Xeon).", "r²SCAN+rVV10 single point on a slab in our DFT code, with a search for lower electronic states, 2 runs (84 to 87 atoms): 87 to 2,823 s each on 16 vCPUs (AMD EPYC, Intel Xeon).", "optB88-vdW single point on a slab in our DFT code, with a search for lower electronic states, 2 runs (84 to 87 atoms): 23 to 563 s each on 16 vCPUs (AMD EPYC, Intel Xeon).", "RPBE single point on a slab in our DFT code, with a search for lower electronic states, 2 runs (84 to 87 atoms): 21 to 318 s each on 16 vCPUs (AMD EPYC, Intel Xeon).", "searches for saddles and their ends with a learned potential, and not DFT (87 atoms): 26 s on one shared H100.", "rev-vdW-DF2 force constants of an adsorbate by finite differences in our DFT code (87 atoms): 288 s on 16 vCPUs (AMD EPYC)."]}